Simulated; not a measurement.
{"formula": "Ti5Te", "space_group": "P-62m", "property": "electric field gradients and quadrupole couplings", "method": {"name": "r²SCAN", "program": "dft", "known_error": "In our tests on 74 crystals, none a known magnet or with a U, 83 quadrupole couplings lay typically 10% from the measured ones, but small ones can be far off, and in four salts with nearly degenerate d orbitals Fe's Mössbauer splittings were mostly 1.6 to 3 times too large."}, "notes": ["The gradients are for atoms at rest. Vzz is the tensor's principal value of largest size. A coupling is the size of eQVzz/h, for the isotope's tabulated quadrupole moment Q (Stone, IAEA, INDC(NDS)-0833, 2021). A site's number counts its element's sites in the structure's order.", "Spin–orbit coupling is left out, which can move the gradients at and beside Te. In our tests it moved some heavy elements' by next to nothing, and Bi's in Bi₂Se₃ by over half."], "caution": "Some of these results are doubtful; see the notes after them.", "structure": {"cell": {"a": 5.057, "c": 4.768}, "sites": [["Ti", "2c", "1/3", "2/3", 0], ["Ti", "3g", 0.3212, 0, 0.5], ["Te", "1a", 0, 0, 0]], "relaxed_in": "r²SCAN", "starting_structure": "a calculated one from the Open Quantum Materials Database"}, "values": {"sites": {"Ti1": {"Vzz_1e21_V_per_m2": -1.33, "asymmetry": 0.0, "Vzz_axis": "along c", "isotope": "49Ti", "quadrupole_coupling_size_MHz": 7.94, "highest_NQR_line_MHz": 1.7}, "Ti2": {"Vzz_1e21_V_per_m2": -2.13, "asymmetry": 0.28, "Vzz_axis": "at right angles to c", "isotope": "49Ti", "quadrupole_coupling_size_MHz": 12.7, "highest_NQR_line_MHz": 2.7}, "Te": {"Vzz_1e21_V_per_m2": -7.68, "asymmetry": 0.0}}}, "ground_state": {"method": "r²SCAN", "program": "dft", "energy_above_hull_meV_per_atom": 151, "magnetic_order": "ferrimagnetic", "kind_of_order_is_decided_in_this_method": false}, "notes_on_the_results": {"notes": ["The run for the nuclei lost most of the crystal's weak moments, so its values aren't those of the magnetic state.", "At Te, a coarser mesh of k-points may change the gradient by up to a quarter, or by 0.04 × 10²¹ V/m² where it is small.", "The remaining notes are on the crystal's structure and ground state.", "The magnetic order is undecided, since the lowest states are too close to rank with confidence. DFT often gives a metal weak moments that the real one lacks, so this one's may not be real."]}, "run_times": {"this_property": ["r²SCAN single point with electric field gradients, 2 runs (6 atoms, spin-polarised): 65 s (2,366 k-points) and 2.3 min (4,352 k-points) on 16 vCPUs (AMD EPYC)."]}}